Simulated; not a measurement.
{"formula": "NaInThBr6", "space_group": "P-31c", "property": "refractive index and optical absorption", "method": {"name": "r²SCAN+rVV10 by independent particles, moved to HSE06's gap, without excitons, local fields, phonons or spin–orbit coupling", "program": "dft", "known_error": "In our tests on 54 crystals with direct gaps over 1.2 eV, it missed the refractive index measured below the gap by 3% on average, while Abbe numbers were about a quarter too high, and absorption near the edge was often only half the measured."}, "notes": ["The onsets share the error of HSE06's gap. In our tests on 31 oxides and halides of Zn, Cd, Ga, In, Ge, Sn or Sb, HSE06's gap was nearly always narrower than the measured one, by 0.55 eV on average.", "The remaining notes are on the crystal's structure and ground state.", "The gap of a halide in r²SCAN+rVV10 is typically 25 to 35% too narrow, by our tests.", "With spin–orbit coupling a gap in r²SCAN+rVV10 is usually too narrow, so it needn't be nearer the real one than the gap without."], "caution": "Some of these results are doubtful; see the notes after them.", "structure": {"cell": {"a": 7.46, "c": 13.536}, "sites": [["Na", "2c", "1/3", "2/3", 0.25], ["In", "2b", 0, 0, 0], ["Th", "2d", "2/3", "1/3", 0.25], ["Br", "12i", 0.0088, 0.3697, 0.6286]], "relaxed_in": "r²SCAN+rVV10", "starting_structure": "a calculated one from the Alexandria database"}, "values": {"refractive_index_at_long_wavelengths": 1.9, "electronic_permittivity": 3.6, "refractive_index_at_589_nm": 1.96, "birefringence_at_long_wavelengths": 0.002, "birefringence_at_589_nm": 0.001, "abbe_number": 19, "onset_of_direct_absorption_at_1_per_μm_eV": 3.95, "onset_above_band_gap_eV": 0.38, "onset_of_direct_absorption_at_10_per_μm_eV": 4.24, "direct_absorption_at_589_nm_per_μm": 0, "efficiency_of_an_ideal_solar_cell_0.5_μm_thick_by_direct_absorption_percent": 0.1}, "ground_state": {"method": "r²SCAN+rVV10", "program": "dft", "energy_above_hull_meV_per_atom": 39, "magnetic_order": "none"}, "notes_on_the_results": {"notes": ["Every transition is moved up by 0.83 eV, which makes the least direct gap 3.81 eV, as in HSE06. The band gap in HSE06 is 3.57 eV, and without phonons nothing is absorbed between the two.", "The transition across r²SCAN+rVV10's least direct gap, at Γ, is forbidden or nearly so: its Kane energy 2|p|²/m is under 0.01 eV. The first transition at that point whose mean Kane energy is 1 eV or more lies 0.47 eV higher.", "Some polarisation reaches 1 per μm at 3.89 eV, and at 4.13 eV all of them do, a spread of 0.24 eV. By axis, it is first reached at 4.13 eV across c and 3.89 eV along c.", "Up to 11 eV, the mean ε₂, smoothed by 0.1 eV, has peaks of 3.2 at 4.5 eV, 5.5 at 6.1 eV, 4.2 at 7.7 eV and 4.0 at 9.5 eV.", "Spin–orbit coupling, which is left out, narrows the least direct gap by 0.05 eV, and may move the onsets by as much."]}, "run_times": {"this_property": ["HSE06 single point with band energies (18 atoms, 18 k-points, bands at 3 k-points): 47 s on 32 vCPUs (Intel Xeon).", "r²SCAN+rVV10 single point with independent-particle optics (18 atoms, 32 k-points, 211 bands, k·p interpolation between the k-points): 2.0 min on 4 vCPUs (Intel Xeon).", "r²SCAN+rVV10 single point with independent-particle optics (18 atoms, 32 k-points, 1 k-point for the optics, 68 empty bands): 50 s on 4 vCPUs (Intel Xeon).", "Together these used 37 vCPU-minutes."]}}